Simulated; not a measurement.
{"formula": "NbRuGa", "space_group": "P6_3/mmc", "property": "relaxed structure and formation energy", "method": {"name": "r²SCAN", "program": "dft", "known_error": "On alloys and other crystals with few anions or none in our tests, it missed measured formation enthalpies by 0.05 eV per atom and volumes by 1.5% on average. Its competing phases and elements may have used any of our builds. Put on one zero, their energies agreed within 0.13 meV per atom in nine of ten, but about one magnetic run in fifty ended in another state."}, "notes": ["A learned potential took the relaxation's first steps, and DFT finished it. No distortion of lower symmetry was looked for, except any that an order of spins or orbitals brings, so the crystal may be unstable against one.", "The hull is built from a list of measured and predicted phases of these elements, in the same method. Most of those were relaxed by a learned potential and then loosely by DFT, which in a few left the potential's cell as it was.", "In our tests the cohesive energies of 22 transition metals missed by 0.4 eV per atom on average, and a compound carries its elements' errors in proportion.", "The states at the Fermi level are averaged over about 0.1 eV.", "The formation energy is relative to bcc Nb, hcp Ru and α-Ga.", "Our list of phases has no other structure of this formula, so none was compared."], "structure": {"cell": {"a": 4.425, "c": 5.343}, "sites": [["Nb", "2a", 0, 0, 0], ["Ru", "2c", "1/3", "2/3", 0.25], ["Ga", "2d", "1/3", "2/3", 0.75]], "relaxed_in": "r²SCAN", "before_relaxation": {"source": "a calculated one from the Alexandria database", "space_group": "P6_3/mmc", "cell": {"a": 4.46, "c": 5.39}, "sites": [["Nb", "2a", 0, 0, 0], ["Ru", "2c", "1/3", "2/3", 0.25], ["Ga", "2d", "1/3", "2/3", 0.75]]}}, "values": {"formation_energy_eV_per_atom": -0.404, "energy_above_hull_meV_per_atom": 128, "cohesive_energy_eV_per_atom": 5.59, "band_gap_eV": 0.0, "states_at_fermi_level_per_eV_per_atom": 0.52, "unenhanced_sommerfeld_coefficient_mJ_per_K2_per_mol_of_atoms": 1.23, "density_g_per_cm3": 9.66, "volume_Å3_per_atom": 15.1, "magnetic_order": "none", "dimensions_of_bonding": 3, "is_polar": false, "nearest_neighbours_Å": {"Ru–Ga": 2.56, "Nb–Nb": 2.67}, "neighbours": {"Nb": "2 Nb at 2.67 Å, 6 Ru at 2.88 Å and 6 Ga at 2.88 Å", "Ru": "5 Ga (3 at 2.56 and 2 at 2.67 Å) and 6 Nb at 2.88 Å", "Ga": "5 Ru (3 at 2.56 and 2 at 2.67 Å) and 6 Nb at 2.88 Å"}, "shortest_distances_of_other_pairs_Å": {"Ru–Ru": 3.7, "Ga–Ga": 3.7}, "lowest_mixture_of_other_formulas": [{"formula": "Ru2NbGa", "space_group": "Fm-3m", "share_of_atoms": 0.667, "formation_energy_eV_per_atom": -0.587, "structure_is_from": "the Materials Project"}, {"formula": "Nb3Ga2", "space_group": "P4/mbm", "share_of_atoms": 0.208, "formation_energy_eV_per_atom": -0.449, "structure_is_from": "the Materials Project"}, {"formula": "NbGa2", "space_group": "Pnma", "share_of_atoms": 0.125, "formation_energy_eV_per_atom": -0.378, "structure_is_by_analogy": true}], "energy_above_that_mixture_meV_per_atom": 128}, "notes_on_the_results": {"notes": ["No lower state came from starting with parallel or opposed spins."]}, "run_times": {"relaxation_and_ground_state": ["The learned potential PET-MAD, first guess at the structure, which DFT may not use (6 atoms): 10 s on 4 vCPUs (AMD EPYC).", "r²SCAN single point, 11 runs: from 5 s (6 atoms, 448 k-points, light settings) to 42 s (12 atoms, 224 k-points, spin-polarised, light settings) on 4 vCPUs (Intel Xeon), summing to 2.9 min.", "r²SCAN single point (12 atoms, 256 k-points, spin-polarised, light settings): 17 s on 16 vCPUs (Intel Xeon).", "r²SCAN relaxation (6 atoms, 567 k-points, 4 steps): 11 s on 4 vCPUs (Intel Xeon).", "r²SCAN single point with band energies (6 atoms, 648 k-points, bands at 201 k-points): 12 s on 4 vCPUs (Intel Xeon).", "Together these used 18 vCPU-minutes."]}}